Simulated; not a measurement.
{"subject": "a clean grain boundary", "material": "Ir (fcc)", "boundary": "Σ51 (117)[1-10] symmetric tilt boundary", "method": "Plane-wave PAW DFT in our DFT code, at 0 K, without vibrations or spin–orbit coupling. The cell is a periodic bicrystal of 44 atoms, with two equivalent boundaries about 12 Å apart. r²SCAN relaxed its atoms (to 0.01 eV/Å, from a shaken start in place of the program's test for saddles) and its third vector, with the other two held at r²SCAN's bulk lattice. The boundary's energy is the bicrystal's excess over the perfect crystal, on the same k-points in the plane. The work of separation is the energy to part one boundary into two faces in the same repeat, so it has no plastic work and no larger reconstruction. The faces are as the cut leaves them, and may keep part of the boundary. r²SCAN relaxed the faces on a coarser mesh, and their energy is on the bicrystal's. The values in PBEsol and RPBE are single points on r²SCAN's structures, scaled evenly to each method's own bulk volume. The bicrystal's mesh has 128 k-points, a Gaussian smearing of 0.15 eV is extrapolated to none, and the smooth cutoff's middle is 570 eV in r²SCAN, 450 eV in PBEsol and 450 eV in RPBE. The search for lower electronic states was on for these energies.", "search": "Potentials only proposed the structures. 1,393 trials, many with annealing, varied the grains' slide and the boundary's number of atoms, in repeats of up to 2 coincidence cells. Most ran on the learned potential NEP89, and the learned potential PET-MAD ranked the best. The first two searches, which were independent, ended on the same energy. r²SCAN relaxed 4 candidates, and this is the lowest that ended soundly, or the simplest within 0.003 J/m² plus 0.7% of it. The cut is the weakest that the potential found among 27 flat and wavy ones, with the two weakest compared in r²SCAN.", "lab_check": "This sort missed its lab check, of clean boundaries in metals. The median of three of our higher-energy boundaries stood for a polycrystal. The energies were measured hot, and ours are at 0 K. Works of separation are unchecked.", "our_tests": "These are of samples from all our crystals. Of 62 boundaries searched again, about three times as long and from other seeds, 4 fell by 3 to 5% in energy and no other by over 1%. In 30, grains 1.7 times as thick changed the energy by 1.3% on average (at most 6.5%), and the excess volume by 0.03 Å (10% of its mean). Relaxing 13 again, with no symmetry and the program's own tolerances and test for saddles, left 12 within 0.5%, while one grain of the other transformed. On six, VASP's r²SCAN was within 3% of our DFT code's in the work of separation, and in the energy within 4%, or 0.003 J/m² for a twin of 0.02.", "geometry": {"relation": "The upper grain is the lower one turned by 180° about the boundary's normal.", "disorientation_deg": 22.8, "lower_grain's_directions": {"x": "[1-10]", "y": "[77-2]"}, "r²SCAN_lattice_constants_A": [3.845, 3.845, 3.845], "in_series": ["symmetric tilt about [1-10], at 22.8° (the tilt angle, which is 0° on (001))"]}, "boundary_energy_J_m2": {"r²SCAN": 1.728, "PBEsol": 1.858, "RPBE": 1.575}, "work_of_separation_J_m2": {"r²SCAN": 4.74, "PBEsol": 5.06, "RPBE": 3.88}, "agreement": "The methods agree on the sign of the boundary's energy, and span 16% of r²SCAN's value. The methods agree on the sign of the work of separation, and span 25% of r²SCAN's value.", "r²SCAN_form": {"about": "A bond joins atoms within 3.28 Å. An atom is disturbed if its nearest shells, of twelve or more atoms, lie, as a root mean square, over a tenth of the shortest bond from their places in either grain. A hole's radius is the distance from its middle to the nearest nucleus. Counts are for one boundary.", "excess_volume_A3_per_A2": 0.32, "repeat_in_coincidence_cells": 1, "repeat's_area_A2": 26.4, "the_boundary's_plane_is": "no mirror or glide plane", "disturbed_atoms_per_nm2": 41.7, "net_bonds_missing_per_nm2": 18.9, "bonds_cut_in_separation_per_nm2": 41.7, "shortest_distances_A": {"bicrystal": {"Ir–Ir": 2.55}, "bulk": {"Ir–Ir": 2.72}}, "roomiest_hole's_radius_A": {"bicrystal": 2.14, "bulk": 1.92}}, "r²SCAN_sites": {"about": "The 11 most disturbed of the boundary's unlike sites, and then the bulk's.", "columns": ["element", "height_over_the_boundary_A", "in_each_repeat", "bonds", "shortest_bond_A", "mean_bond_A", "voronoi_volume_A3", "bader_charge_e"], "rows": [["Ir", 0.29, 1, 10, 2.55, 2.74, 15.8, 0.06], ["Ir", 0.3, 1, 12, 2.58, 2.77, 14.8, -0.04], ["Ir", -0.33, 1, 10, 2.56, 2.69, 15.1, 0.0], ["Ir", -2.1, 1, 10, 2.7, 2.75, 16.4, 0.03], ["Ir", -1.18, 1, 12, 2.67, 2.74, 14.5, -0.03], ["Ir", 1.38, 1, 11, 2.6, 2.68, 14.3, -0.03], ["Ir", 2.5, 1, 11, 2.58, 2.71, 14.6, 0.0], ["Ir", 2.99, 1, 11, 2.64, 2.7, 14.7, -0.04], ["Ir", -1.82, 1, 11, 2.55, 2.68, 14.3, -0.01], ["Ir", -2.84, 1, 11, 2.56, 2.69, 14.4, -0.01], ["Ir", 1.67, 1, 13, 2.72, 2.86, 15.9, 0.0], ["Ir", "bulk", null, 12, 2.72, 2.72, 14.2, 0.0]]}, "r²SCAN_other_forms": [{"repeat_in_coincidence_cells": 2, "boundary_energy_J_m2": 1.73, "excess_volume_A3_per_A2": 0.34}, {"repeat_in_coincidence_cells": 1, "boundary_energy_J_m2": 1.741, "excess_volume_A3_per_A2": 0.23}], "r²SCAN_structure": {"about": "The relaxed bicrystal, in Cartesian Å. One boundary lies at z = 12.17, and the other at about 0.", "cell": [[2.719, 0.0, 0.0], [1.359, 9.708, 0.0], [0.0, 0.0, 24.34]], "atoms": ["Ir 2.04 6.15 0.29", "Ir 0.68 3.75 0.30", "Ir 3.40 8.12 1.38", "Ir 2.04 1.18 1.67", "Ir 2.04 3.84 2.50", "Ir 2.04 6.43 2.99", "Ir 2.04 9.19 3.46", "Ir 0.68 2.10 3.95", "Ir 0.68 4.78 4.59", "Ir 3.40 7.47 5.07", "Ir 2.04 0.44 5.61", "Ir 2.04 3.05 6.16", "Ir 2.04 5.73 6.73", "Ir 2.04 8.42 7.21", "Ir 0.68 1.38 7.82", "Ir 0.68 3.98 8.32", "Ir 3.40 6.71 8.84", "Ir 3.40 9.37 9.33", "Ir 2.04 2.29 10.07", "Ir 2.04 4.98 10.35", "Ir 2.04 7.71 10.99", "Ir 2.04 0.17 11.84", "Ir 2.04 3.56 12.46", "Ir 3.40 5.95 12.47", "Ir 0.68 1.59 13.55", "Ir 2.04 8.53 13.84", "Ir 2.04 5.87 14.67", "Ir 2.04 3.28 15.16", "Ir 2.04 0.52 15.63", "Ir 3.40 7.61 16.12", "Ir 3.40 4.92 16.76", "Ir 0.68 2.24 17.24", "Ir 2.04 9.27 17.78", "Ir 2.04 6.66 18.33", "Ir 2.04 3.97 18.90", "Ir 2.04 1.29 19.38", "Ir 3.40 8.33 19.99", "Ir 3.40 5.73 20.49", "Ir 0.68 2.99 21.01", "Ir 0.68 0.33 21.50", "Ir 2.04 7.42 22.24", "Ir 2.04 4.73 22.52", "Ir 2.04 2.00 23.16", "Ir 2.04 9.54 24.01"]}, "run_times": ["search for the boundary's low forms, on the learned potential NEP89 (in LAMMPS) and the learned potential PET-MAD, 2 runs: 306 to 367 s each on 16 vCPUs (AMD EPYC).", "r²SCAN relaxation of the bulk, in our DFT code (1 atoms): 14 s on 16 vCPUs (AMD EPYC).", "r²SCAN relaxation of one form of the boundary, with single points of it and of the perfect crystal, in our DFT code, 4 runs (44 to 88 atoms): 136 to 372 s each on 16 vCPUs (AMD EPYC).", "r²SCAN single points of the bicrystal and the perfect crystal, in our DFT code, 2 runs (44 atoms): 514 to 736 s each on 16 vCPUs (AMD EPYC).", "search for the weakest cut, on the learned potential PET-MAD (44 atoms): 70 s on 16 vCPUs (AMD EPYC).", "r²SCAN relaxation and single point of the cleaved cell, in our DFT code, 2 runs (44 atoms): 732 to 767 s each on 16 vCPUs (AMD EPYC).", "PBEsol relaxation of the bulk, in our DFT code (1 atoms): 16 s on 16 vCPUs (AMD EPYC).", "PBEsol single points of the bicrystal and the perfect crystal, in our DFT code (44 atoms): 198 s on 16 vCPUs (AMD EPYC).", "PBEsol single point of the cleaved cell, in our DFT code (44 atoms): 232 s on 16 vCPUs (AMD EPYC).", "RPBE relaxation of the bulk, in our DFT code (1 atoms): 12 s on 16 vCPUs (AMD EPYC).", "RPBE single points of the bicrystal and the perfect crystal, in our DFT code (44 atoms): 212 s on 16 vCPUs (AMD EPYC).", "RPBE single point of the cleaved cell, in our DFT code (44 atoms): 206 s on 16 vCPUs (AMD EPYC).", "r²SCAN single points of the bicrystal and the perfect crystal, in our DFT code, in which at least one calculation stopped for want of memory: 911 s on 16 vCPUs (AMD EPYC).", "r²SCAN single points of the bicrystal and the perfect crystal, in our DFT code (88 atoms): 1,450 s on 32 vCPUs (AMD EPYC)."]}